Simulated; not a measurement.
{"formula": "K2UO4", "space_group": "I4/mmm", "property": "point defect", "of": {"defect": "Nb on U's site"}, "method": {"name": "r²SCAN supercell at one k-point, searched from several starting structures in PBEsol, relaxed in VASP, given its energies by single points in our DFT code, corrected for its size, and set against HSE06's band edges", "program": "VASP 6.6.1 for the supercells' structures, with our DFT code for their energies, our DFT code for the band edges and the permittivity, and pydefect 0.10.1 for the correction", "known_error": "Twenty-four acceptors' levels were 0.26 eV from measured ones on average, and mostly too deep; formation energies were 0.5 eV off for Schottky and Frenkel pairs, nearly all in halides, and a like calculation of neutral oxygen vacancies was 0.8 eV off. All those tests but the oxygen vacancies' had VASP's energies for the supercells, and not our DFT code's. The cells weren't relaxed again in our DFT code, which would usually change the energies only slightly. A capture's relaxation and emission peak are more sensitive to that."}, "notes": ["Charges from +1 to −1 were calculated, in a supercell of 49 atoms whose images lie 9.5 Å apart. There, at one mean-value k-point, away from Γ, VASP relaxed twelve defect structures with PBEsol, and then, with r²SCAN, the best at each charge that the defect held. A relaxation stops, often at its first step in the second functional, once it is predicted to gain under 4 meV more in the first or 8 meV in the second, and that gain is counted. One that runs out of steps may have up to 50 meV left. The size correction (after Kumagai and Oba) uses a static permittivity of 6.1 to 14.8 by axis.", "This Nb has no valence electron left to give once the defect's charge is −1, so at +1 the further holes are on the host's atoms. Only the nearest neighbours are listed, so longer bonds may be left out. HSE06 often makes so wide a gap too narrow, by a few tenths of an eV or, in the widest, by over 2 eV, so levels may lie further from one edge or both than is given, and one just inside the true gap may be missed. The edges' error also passes into the formation energies of charged states, and of those with a shallow or localised carrier.", "The remaining notes are on the crystal's structure and ground state.", "Where empty 5f levels set the gap, that in r²SCAN can be far narrower than a hybrid functional's, and we haven't tested it against measurement.", "With spin–orbit coupling a gap in r²SCAN is usually too narrow, so it needn't be nearer the real one than the gap without."], "caution": "Some of these results are doubtful; see the notes after them.", "values": {"host_band_gap_eV": 3.92, "stable_charges": null, "transition_levels": [{"charges": "+1/-1", "above_valence_band_eV": null, "below_conduction_band_eV": null}], "formation_energy_with_fermi_level_at_valence_band_top_eV": {"+1": null, "0": 1.54, "-1": 2.94}, "formation_energy_with_fermi_level_in_mid_gap_eV": 0.98, "growth_for_these_energies": {"favours_the_defect": "most", "chemical_potentials_from_elements_at_0_K_eV": {"Nb": -8.51, "U": -11.41}, "in_equilibrium_with": ["O₂ gas at 1000 K and 1 bar", "solid K₃NbO₄ (structure by analogy)", "solid KNbO₃ from the Materials Project"]}, "capture_of_a_carrier": {"charge_before": 0, "captures": "electron", "zero_phonon_line_eV": 2.53, "relaxation_energy_eV": null, "mean_phonon_energy_meV": null, "huang_rhys_factor": null, "classical_barrier_to_nonradiative_capture_eV": null, "emission_peak_if_radiative_eV": null, "emission_width_at_300_K_eV": null}}, "structure": {"cell": {"a": 4.34, "c": 13.2}, "sites": [["K", "4e", 0, 0, 0.3491], ["U", "2a", 0, 0, 0], ["O", "4c", 0, 0.5, 0], ["O", "4e", 0, 0, 0.146]], "relaxed_in": "r²SCAN", "starting_structure": "a measured one from the Crystallography Open Database"}, "ground_state": {"method": "r²SCAN", "program": "our DFT code", "energy_above_hull_meV_per_atom": 0, "magnetic_order": "none"}, "notes_on_the_results": {"notes": ["Aligned by the mean electrostatic potential, HSE06's valence-band top lies 0.82 eV below r²SCAN's, and its conduction-band bottom 0.86 eV above r²SCAN's, whose gap is 2.24 eV with the supercell's settings. These values leave out spin–orbit coupling, which narrows the ground state's gap by 0.57 eV. Unless it is said below, a deep level stays put while those edges move, so its depth changes by that edge's shift.", "The formation energies and levels are from single points in our DFT code with r²SCAN, at the same k-point, on the structures that VASP relaxed: the perfect cell's and the defect's at charges of +1, 0 and −1. The elements' energies are our DFT code's too, as the chemical potentials are. The structures, the spins, the orbitals that decide which states count and the relaxation that follows a capture are VASP's. So are r²SCAN's own gap and band edges above, and the energy by which the perfect crystal traps a carrier, which therefore compares only roughly with the energies here.", "At a charge of −1, it has 6 O at 1.94 to 2.11 Å, where U had 6 O at 1.93 to 2.17 Å. At a charge of +1, it has 6 O at 1.84 to 2.22 Å, where U had 6 O at 1.93 to 2.17 Å, and one O atom has moved 1.2 Å off its site, and two O have formed a bond of 1.50 Å.", "At a charge of 0 the defect can capture an electron from the conduction-band bottom, which frees 2.53 eV. The energy that the atoms then give to phonons is too sensitive to the small forces that were left on the initial structure, so it isn't given, and nor is what follows from it. Any error in HSE06's gap passes into these energies. This capture is at the level (0/−1), 1.39 eV above the valence-band top and 2.53 eV below the conduction-band bottom. That isn't among the levels above, since the state at a charge of 0 misses being stable by 0.04 eV where it comes nearest. In that state, with one unpaired electron and 78% of the atoms' spin on one O, it has 6 O at 1.87 to 2.20 Å, where U had 6 O at 1.93 to 2.17 Å. Transitions within Nb's own d or f shells weren't calculated. The electron is taken from its band's edge, though by this method it first traps itself in this crystal, by 0.76 eV, which would lower the zero-phonon line by as much.", "Where Nb has a partly filled d or f shell, its levels are less sure, since r²SCAN misplaces such a shell. Much of the conduction-band bottom lies on U, whose 5f levels r²SCAN misplaces, so the defect's levels are less sure than usual.", "O₂ is taken as no richer than at 1000 K and 1 bar, and all else is at 0 K. With the Fermi level less than 0.98 eV below the conduction-band bottom its energy is below zero, so it would form until it had pushed the Fermi level back.", "With two or more holes, this defect may have a lower structure than the search found, since two O atoms can then bond, and not every pair was tried. So the values that this is likeliest to change aren't given, and the others are for the structures that were found."]}, "run_times": {"this_property": ["Our DFT code, r²SCAN single point, 5 runs: from 5 s (7 atoms, 72 k-points) to 72 s (49 atoms, 1 k-point, charged cell) on 4 vCPUs, summing to 4.1 min.", "Our DFT code, HSE06 single point (7 atoms, 72 k-points): 16 s on 16 vCPUs (AMD EPYC).", "Our DFT code, r²SCAN single point with band energies (7 atoms, 147 k-points, bands at 4 k-points): 8 s on 4 vCPUs (AMD EPYC).", "Our DFT code, r²SCAN DFPT Γ-point phonons, permittivity and Born charges with their ground state (7 atoms, 147 k-points, 256-point k-mesh for the field's response in a reduced basis, 576-point k-mesh for the sum of the electric susceptibility): 1.9 min on 16 vCPUs (AMD EPYC).", "pydefect, finite-size charge corrections, 13 runs: 2 to 3 s each on 4 vCPUs, summing to 31 s.", "Its runs, timed or not, include those on the perfect crystal, and any on an element, but not those behind its hull of competing phases."]}}